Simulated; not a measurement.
{"material": "amorphous BeHfO₃ on GaN", "family": "amorphous insulators on GaN and silicon carbide", "design": {"channel": "GaN", "host": "Be", "guest": "Hf", "share": 0.5, "nitrogen": 0}, "what": "one cell of amorphous BeHfO₃", "formula": "Be23Hf23O69", "method": "Quenched from the melt with the learned potential PET-MAD, which also gave the vibrations, and relaxed with its cell in r²SCAN (our DFT code). The gap with vibrations is from one snapshot, so its difference from the gap at rest is noisy. A gap is at Γ. It passes over one filled level for every 20 anions, and up to as many empty ones that are spread over fewer than ten atoms. The optical permittivity is from r²SCAN in VASP.", "check_against_measurements": {"summary": "Barriers for holes were compared with 18 photoemission values from three groups, mostly of simple oxides on GaN. A change of insulator within one group's values was 0.63 eV off, against 1.03 eV for predicting no change, but among the metal oxides alone it was hardly better than predicting no change. Barriers for electrons failed the same check (1.6 eV off, no better than no change), and oxynitrides, the interface's own dipole and the other properties are unchecked.", "properties": {"barrier for holes": {"bar": "missed, with an error in a change of 0.63 eV, where 0.5 was allowed and predicting no change gives 1.03", "least_change_taken_as_resolved": "0.65 eV"}}, "failed": {"barrier for electrons": "an error in a change of 1.63 eV, against a bar of 0.50 and 1.60 for predicting no change"}}, "known_limit": "Against 12 measured cases on GaN and SiC, ten of this method's conduction edges were within about 0.8 eV, as often high as low. MgO's was about 3 eV too low, and that of an oxide of Al and Ti 1.5 eV too high. So a change in the barrier for electrons between insulators was no better than predicting none.", "caveats": ["By our own rule, a cell is partly crystallised if its cations' strongest Bragg peak is over half a perfect crystal's. Glassy ones have 0.15 to 0.4 of it, and some lie between.", "The hybrid's gaps of these glasses can miss those of real films by about 2 eV either way. Silica's is 9.9 eV against a measured 8.9 (Afanas'ev and Stesmans, 2000), and MgO's barriers on GaN are 2.3 eV for holes and 0.1 for electrons, against a measured 1.2 and 2.8 (Supardan and colleagues, 2019)."], "quench_ps": 13.8, "partly_crystallised": false, "density_g_cm3": 7.258, "optical_permittivity_zz": 3.8, "gap_ev": {"r2scan": 4.7, "hse06": 5.831, "dielectric_dependent_pbe0": 6.719, "dielectric_dependent_pbe0_with_vibrations": 6.41}, "cations": {"Be": {"anions_around": 3.565, "median_bond_angstrom": 1.614}, "Hf": {"anions_around": 6.565, "median_bond_angstrom": 2.119}}, "largest_force_left_ev_angstrom": 0.048, "structure_from_learned_potential": {"lattice_angstrom": [[10.764, 0.0, 0.0], [0.0, 10.764, 0.0], [0.0, 0.0, 10.764]], "sites_fractional": [["O", 0.6649, 0.0466, 0.8081], ["O", 0.5981, 0.4885, 0.3355], ["O", 0.2091, 0.6135, 0.4663], ["O", 0.1409, 0.4878, 0.6456], ["Be", 0.3201, 0.0148, 0.4636], ["O", 0.8803, 0.015, 0.9249], ["O", 0.221, 0.9666, 0.562], ["Be", 0.4942, 0.8289, 0.9495], ["Hf", 0.8262, 0.152, 0.8095], ["Be", 0.9878, 0.8434, 0.6834], ["O", 0.4248, 0.4603, 0.6675], ["Be", 0.3905, 0.0827, 0.263], ["Hf", 0.43, 0.2929, 0.758], ["O", 0.427, 0.7451, 0.0475], ["Be", 0.9651, 0.7863, 0.1932], ["O", 0.7322, 0.1364, 0.0818], ["Be", 0.7116, 0.8393, 0.3161], ["Hf", 0.508, 0.4227, 0.4889], ["Be", 0.584, 0.0519, 0.9262], ["Be", 0.9057, 0.5938, 0.3745], ["O", 0.6884, 0.2415, 0.6968], ["O", 0.6924, 0.1361, 0.4667], ["O", 0.4641, 0.9988, 0.4819], ["O", 0.8746, 0.0587, 0.2715], ["Hf", 0.817, 0.2699, 0.5359], ["Hf", 0.1217, 0.6371, 0.9542], ["O", 0.8849, 0.1128, 0.6368], ["O", 0.852, 0.8073, 0.6727], ["O", 0.3276, 0.815, 0.3984], ["O", 0.7836, 0.8846, 0.4386], ["O", 0.7862, 0.3127, 0.3405], ["Be", 0.8767, 0.9769, 0.3914], ["O", 0.819, 0.6491, 0.4799], ["Hf", 0.4988, 0.3006, 0.0586], ["Hf", 0.5799, 0.0807, 0.6204], ["O", 0.6151, 0.6285, 0.1381], ["Hf", 0.2996, 0.5943, 0.6521], ["Hf", 0.2951, 0.4661, 0.1995], ["O", 0.3465, 0.4315, 0.3766], ["O", 0.5908, 0.9351, 0.0143], ["O", 0.6565, 0.9653, 0.2395], ["O", 0.5885, 0.8754, 0.6443], ["O", 0.171, 0.0792, 0.0843], ["O", 0.9843, 0.478, 0.4374], ["Be", 0.7798, 0.281, 0.0657], ["Hf", 0.7363, 0.7355, 0.8089], ["O", 0.5962, 0.7518, 0.351], ["O", 0.8357, 0.5262, 0.2491], ["O", 0.5594, 0.7424, 0.8453], ["O", 0.397, 0.6266, 0.268], ["Hf", 0.0655, 0.0915, 0.5759], ["Hf", 0.1444, 0.8012, 0.4421], ["Hf", 0.9759, 0.3492, 0.2904], ["Hf", 0.7976, 0.9522, 0.0877], ["O", 0.4083, 0.9048, 0.8486], ["Hf", 0.069, 0.0128, 0.941], ["O", 0.1088, 0.4729, 0.2252], ["O", 0.4458, 0.6138, 0.5054], ["O", 0.1625, 0.8633, 0.2502], ["O", 0.0167, 0.6987, 0.3207], ["Be", 0.099, 0.5157, 0.5109], ["Be", 0.5653, 0.6219, 0.2808], ["O", 0.3713, 0.7779, 0.654], ["Be", 0.2009, 0.2108, 0.1315], ["O", 0.8951, 0.3582, 0.7008], ["O", 0.5024, 0.1784, 0.2306], ["O", 0.8035, 0.3119, 0.9196], ["O", 0.4126, 0.9571, 0.1912], ["O", 0.0992, 0.7666, 0.627], ["O", 0.4337, 0.4825, 0.0673], ["O", 0.77, 0.5651, 0.9123], ["O", 0.71, 0.5926, 0.692], ["O", 0.9826, 0.2209, 0.4495], ["Be", 0.5459, 0.9534, 0.1485], ["Be", 0.3451, 0.5844, 0.4025], ["Be", 0.491, 0.6159, 0.0673], ["Hf", 0.6858, 0.158, 0.2726], ["O", 0.6659, 0.346, 0.1429], ["O", 0.796, 0.7911, 0.9762], ["Be", 0.3764, 0.052, 0.8548], ["Hf", 0.0812, 0.0391, 0.2515], ["O", 0.9151, 0.3216, 0.1111], ["Be", 0.075, 0.6129, 0.2056], ["O", 0.2302, 0.0381, 0.8465], ["Be", 0.816, 0.7822, 0.5312], ["O", 0.4683, 0.1443, 0.9488], ["O", 0.5599, 0.3663, 0.8756], ["O", 0.1591, 0.2238, 0.6448], ["Be", 0.7477, 0.5594, 0.559], ["Hf", 0.4926, 0.8098, 0.4938], ["O", 0.1081, 0.8227, 0.9059], ["Be", 0.4879, 0.8267, 0.7477], ["O", 0.2681, 0.0768, 0.344], ["O", 0.9867, 0.6682, 0.0949], ["Hf", 0.7255, 0.4217, 0.7809], ["O", 0.1068, 0.2275, 0.2379], ["O", 0.9882, 0.9247, 0.1156], ["O", 0.8135, 0.7926, 0.2102], ["O", 0.3133, 0.2949, 0.1219], ["Hf", 0.2271, 0.872, 0.752], ["O", 0.4267, 0.1071, 0.7248], ["O", 0.0169, 0.2137, 0.8887], ["O", 0.6953, 0.4248, 0.5513], ["Be", 0.715, 0.431, 0.2686], ["Hf", 0.3269, 0.7921, 0.2001], ["Be", 0.9568, 0.3375, 0.9731], ["O", 0.0446, 0.4651, 0.922], ["O", 0.2131, 0.6404, 0.1182], ["O", 0.2503, 0.6558, 0.8202], ["Hf", 0.7918, 0.6316, 0.0893], ["O", 0.4877, 0.2565, 0.5641], ["O", 0.0454, 0.9672, 0.7303], ["O", 0.2751, 0.3388, 0.8383], ["O", 0.0193, 0.9577, 0.4286], ["Hf", 0.104, 0.3457, 0.7696]]}, "structure_after_r2scan": {"lattice_angstrom": [[10.663, -0.268, -0.153], [-0.268, 10.846, -0.116], [-0.153, -0.116, 10.726]], "sites_fractional": [["O", 0.6644, 0.0606, 0.8218], ["O", 0.5936, 0.4846, 0.3279], ["O", 0.2081, 0.6106, 0.4697], ["O", 0.1362, 0.4866, 0.6443], ["Be", 0.3277, 0.0102, 0.4739], ["O", 0.8844, 0.0226, 0.9312], ["O", 0.2311, 0.9722, 0.5747], ["Be", 0.4932, 0.8335, 0.9512], ["Hf", 0.8325, 0.157, 0.8139], ["Be", 0.988, 0.8441, 0.6847], ["O", 0.404, 0.4453, 0.6424], ["Be", 0.3982, 0.0787, 0.2838], ["Hf", 0.3776, 0.2798, 0.7225], ["O", 0.4232, 0.7566, 0.0528], ["Be", 0.9703, 0.7889, 0.1857], ["O", 0.7173, 0.1335, 0.0782], ["Be", 0.7162, 0.8335, 0.3157], ["Hf", 0.5007, 0.4096, 0.476], ["Be", 0.605, 0.0723, 0.9598], ["Be", 0.9006, 0.5869, 0.3701], ["O", 0.7046, 0.237, 0.687], ["O", 0.7097, 0.1274, 0.4746], ["O", 0.4715, 0.9919, 0.4901], ["O", 0.885, 0.0537, 0.2702], ["Hf", 0.8304, 0.2772, 0.5358], ["Hf", 0.1207, 0.6433, 0.9513], ["O", 0.9093, 0.1317, 0.646], ["O", 0.8509, 0.8027, 0.6744], ["O", 0.3269, 0.8124, 0.4034], ["O", 0.7933, 0.8794, 0.4397], ["O", 0.7842, 0.3096, 0.3316], ["Be", 0.8855, 0.9752, 0.3921], ["O", 0.8193, 0.6432, 0.4782], ["Hf", 0.4907, 0.3258, 0.0186], ["Hf", 0.5843, 0.0857, 0.6318], ["O", 0.6088, 0.6344, 0.1358], ["Hf", 0.3018, 0.5927, 0.6523], ["Hf", 0.2918, 0.4677, 0.1898], ["O", 0.338, 0.4302, 0.3698], ["O", 0.5938, 0.9339, 0.0182], ["O", 0.6606, 0.9562, 0.2424], ["O", 0.5962, 0.8693, 0.6568], ["O", 0.1803, 0.0759, 0.0888], ["O", 0.9757, 0.47, 0.4354], ["Be", 0.7669, 0.2797, 0.0613], ["Hf", 0.7245, 0.7347, 0.8029], ["O", 0.5974, 0.7485, 0.3534], ["O", 0.8278, 0.5273, 0.2415], ["O", 0.548, 0.7375, 0.8495], ["O", 0.3936, 0.6258, 0.2694], ["Hf", 0.0786, 0.0974, 0.5783], ["Hf", 0.1421, 0.7957, 0.4424], ["Hf", 0.9798, 0.3404, 0.2855], ["Hf", 0.7984, 0.9507, 0.0876], ["O", 0.4096, 0.9057, 0.8496], ["Hf", 0.0734, 0.0067, 0.9425], ["O", 0.1041, 0.4731, 0.2203], ["O", 0.4497, 0.6117, 0.5066], ["O", 0.1582, 0.8596, 0.2511], ["O", 0.0173, 0.6895, 0.3222], ["Be", 0.094, 0.5143, 0.5102], ["Be", 0.562, 0.6194, 0.2787], ["O", 0.37, 0.7778, 0.6527], ["Be", 0.2124, 0.2087, 0.1328], ["O", 0.8996, 0.3745, 0.7009], ["O", 0.5086, 0.1759, 0.2809], ["O", 0.7972, 0.3148, 0.9154], ["O", 0.4152, 0.9581, 0.2014], ["O", 0.0938, 0.7697, 0.6239], ["O", 0.4196, 0.4993, 0.0492], ["O", 0.7601, 0.5659, 0.9045], ["O", 0.6931, 0.5906, 0.6833], ["O", 0.9959, 0.2218, 0.4508], ["Be", 0.5453, 0.9435, 0.1515], ["Be", 0.3435, 0.5799, 0.4034], ["Be", 0.4842, 0.6296, 0.0585], ["Hf", 0.6839, 0.1445, 0.2872], ["O", 0.6539, 0.3581, 0.1178], ["O", 0.7916, 0.7916, 0.9724], ["Be", 0.3896, 0.054, 0.8681], ["Hf", 0.089, 0.039, 0.2543], ["O", 0.9084, 0.3152, 0.1099], ["Be", 0.0693, 0.6107, 0.2011], ["O", 0.2387, 0.042, 0.8542], ["Be", 0.8187, 0.7762, 0.5304], ["O", 0.4744, 0.1421, 0.9676], ["O", 0.542, 0.3596, 0.8397], ["O", 0.1897, 0.2323, 0.6551], ["Be", 0.7406, 0.5558, 0.554], ["Hf", 0.4986, 0.8053, 0.4987], ["O", 0.108, 0.8239, 0.9008], ["Be", 0.4854, 0.8253, 0.7513], ["O", 0.2706, 0.0723, 0.3569], ["O", 0.9836, 0.6696, 0.0915], ["Hf", 0.7172, 0.4207, 0.7703], ["O", 0.1156, 0.2282, 0.2353], ["O", 0.9928, 0.9225, 0.111], ["O", 0.8184, 0.7931, 0.2085], ["O", 0.3227, 0.2986, 0.118], ["Hf", 0.2322, 0.8788, 0.7501], ["O", 0.4316, 0.1062, 0.7328], ["O", 0.0172, 0.2248, 0.8913], ["O", 0.6937, 0.4173, 0.5473], ["Be", 0.7086, 0.4281, 0.2574], ["Hf", 0.3243, 0.7922, 0.2069], ["Be", 0.9512, 0.3407, 0.9745], ["O", 0.0393, 0.4689, 0.9245], ["O", 0.2088, 0.6428, 0.1179], ["O", 0.2485, 0.6527, 0.8205], ["Hf", 0.7847, 0.6316, 0.0851], ["O", 0.4844, 0.2453, 0.557], ["O", 0.0491, 0.9707, 0.7296], ["O", 0.2724, 0.3573, 0.8517], ["O", 0.0284, 0.9613, 0.4336], ["Hf", 0.0993, 0.3575, 0.7777]]}, "run_times": ["r²SCAN and HSE06 on the channel's crystal in our DFT code (4 atoms): 11 s on 16 vCPUs (Intel Xeon).", "melt, quench and vibrations of the glass with PET-MAD, 6 runs (115 atoms): 3,082 to 3,896 s each on 4 vCPUs (AMD EPYC).", "r²SCAN relaxation of the glass in our DFT code, 6 runs (115 atoms): 161 to 520 s each on 16 vCPUs (AMD EPYC, Intel Xeon).", "levels of the glass in our DFT code, once with HSE06 and twice with dielectric-dependent PBE0, 6 runs (115 atoms): 367 to 739 s each on 16 vCPUs (AMD EPYC, Intel Xeon).", "melt and quench of the insulator on the channel with PET-MAD, 10 runs (297 atoms): 761 to 1,941 s each on 16 vCPUs (AMD EPYC, Intel Xeon).", "r²SCAN relaxation of the stack in our DFT code, 10 runs (387 atoms): 468 to 1,566 s each on 16 vCPUs (AMD EPYC, Intel Xeon)."]}